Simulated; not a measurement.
{"formula": "C18H16FNO", "space_group": "P2_1", "property": "band gap", "method": {"name": "HSE06, without phonons or spin–orbit coupling, but for the values that name the coupling", "program": "dft", "known_error": "In our tests on crystals of molecules or rare-gas atoms, HSE06's gap was 2 to 4.6 eV narrower than our G₀W₀'s and 3.8 narrower than one measured band gap, though 0.3 above one edge of absorption."}, "values": {"band_gap_eV": 4.07, "gap_type": "direct", "valence_top_at": "Γ", "conduction_bottom_at": "Γ", "least_direct_gap_eV": 4.07, "band_gap_with_spin_orbit_eV": 4.07}, "structure": {"cell": {"a": 5.286, "b": 7.862, "c": 16.139, "beta": 95.69}, "sites": [["C", "2a", 0.015, -0.0064, 0.4665], ["C", "2a", 0.0158, 0.4575, 0.2307], ["C", "2a", 0.0382, 0.8552, 0.1688], ["C", "2a", 0.0468, 0.9123, 0.3207], ["C", "2a", 0.06, 0.5475, 0.1594], ["C", "2a", 0.1021, -0.0064, 0.5506], ["C", "2a", 0.1451, 0.7636, 0.0335], ["C", "2a", 0.1497, 0.91, 0.4081], ["C", "2a", 0.152, 0.8426, 0.2568], ["C", "2a", 0.169, 0.3206, 0.2572], ["C", "2a", 0.2339, 0.8851, 0.1047], ["C", "2a", 0.2545, 0.5, 0.1113], ["C", "2a", 0.2978, 0.5999, 0.0346], ["C", "2a", 0.3264, 0.9097, 0.5779], ["C", "2a", 0.3764, 0.8266, 0.4366], ["C", "2a", 0.3617, 0.2759, 0.2092], ["C", "2a", 0.4044, 0.3601, 0.1367], ["C", "2a", 0.4629, 0.8261, 0.5205], ["H", "2a", -0.0067, 0.0593, 0.5943], ["H", "2a", 0.1083, 0.4539, 0.8366], ["H", "2a", 0.139, 0.9976, 0.7347], ["H", "2a", 0.1322, 0.4804, 0.6923], ["H", "2a", 0.1609, 0.5586, 0.5543], ["H", "2a", 0.1257, 0.825, 0.9725], ["H", "2a", 0.1405, 0.2504, 0.3132], ["H", "2a", 0.231, 1.0173, 0.0842], ["H", "2a", 0.2391, 0.5234, 0.9792], ["H", "2a", 0.3315, 0.7745, 0.2667], ["H", "2a", 0.3968, 0.9087, 0.6433], ["H", "2a", 0.3622, 0.2598, 0.4591], ["H", "2a", 0.4266, 0.854, 0.1312], ["H", "2a", 0.4419, 0.8195, 0.8983], ["H", "2a", 0.4861, 0.7605, 0.3933], ["H", "2a", 0.4999, 0.6275, 0.0337], ["O", "2a", 0.1115, 0.218, 0.95], ["N", "2a", 0.0952, 0.1946, 0.8614], ["F", "2a", 0.4823, 0.6455, 0.7655]], "relaxed_in": "r²SCAN+rVV10", "starting_structure": "a measured one from the Crystallography Open Database"}, "ground_state": {"method": "r²SCAN+rVV10", "program": "dft", "energy_above_hull_meV_per_atom": 263, "band_gap_eV": 3.29, "magnetic_order": "none"}, "notes_on_the_results": {"notes": ["Spin–orbit coupling doesn't change the gap in r²SCAN on this structure, and so is taken not to change HSE06's."]}, "run_times": {"this_property": ["HSE06 single point with band energies (74 atoms, 8 k-points, bands at 4 k-points): 29 s on 16 vCPUs (AMD EPYC).", "r²SCAN single point, 2 runs (74 atoms): 10 s (16 k-points) and 18 s (64 k-points) on 16 vCPUs (AMD EPYC).", "r²SCAN single point with band energies, 2 runs (74 atoms, 16 k-points): 27 s (bands at 21 k-points) and 36 s (bands at 48 k-points) on 16 vCPUs (Intel Xeon).", "r²SCAN+SOC single point with band energies (74 atoms, 16 k-points, with a search for the band edges over many further k-points): 2.3 min on 16 vCPUs (AMD EPYC).", "Together these used 68 vCPU-minutes.", "Of these, the runs added for a study of the band edges with spin–orbit coupling (methods run: r²SCAN, r²SCAN+SOC) used 61 vCPU-minutes.", "A calculation may also rest on runs that weren't added for it."]}}